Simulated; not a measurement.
{"formula": "CaGe2O5", "space_group": "C2/c", "property": "barrier to an ion's migration", "of": {"ion": "Ca", "charge": 2, "mechanism": "vacancy", "path": "the easiest that leads in all three directions"}, "method": {"name": "r²SCAN in a supercell, on paths from nudged elastic bands in the learned potential PET-MAD", "program": "The DFT code, with UPET 0.3.1 and ASE 3.30 for the paths", "known_error": "For doubly charged ions in crystals without moments we have compared only four barriers with measurements, which plain r²SCAN missed by 0.1 to 0.3 eV, three of them too low; the highest of those barriers is about 2.7 eV."}, "notes": ["The barrier is the least energy, above the lowest form of one isolated vacancy, at which the hops that were found join into one network in three directions. The energy to make the vacancy, its binding to other defects, and zero-point motion are left out.", "The supercell has 80 atoms and repeats every 8.8 Å, with the crystal's lattice held. The vacancy is made by removing Ca²⁺, against a uniform background charge, so no polaron goes with it.", "The potential's own figures and the size corrections come from structures that the learned potential PET-MAD relaxed and DFT didn't. The potential was trained on r²SCAN, and has no notion of charge.", "Each energy has its own size correction, for the strain between the defect and its periodic copies, which the potential finds in a cell of 320 atoms. By a sum over point charges, the charge's interaction with its copies makes the barrier too high by about 0.9 eV divided by the static permittivity, which wasn't calculated.", "The search follows a limited number of forms and hops, and can miss a lower path.", "Fixed settings of the search for hops, unless a run says otherwise: BFGS relaxes the defect's forms to 0.015 eV/Å or for 150 steps, whichever comes first. Each hop is first relaxed halfway along, in up to 5 of the roomiest ways past the atoms in between. Only hops that may bear on a barrier, and a few more, get a band, by one of those ways. Another way gets one only if its middle lies below that band's top, so a lower way can be missed. A band starts with 5 to 9 images between its ends, and has springs of 1 eV/Å² and the improved tangent. FIRE moves it to 0.3 eV/Å or for 25 steps, and then, with its top image climbing and looser limits for the others, to 0.04 eV/Å or for 80 steps. A band that passes a resting place is split there. A top image that hasn't settled is then moved on its own, by BFGS. A hop is given up if its ends relax to other places, if over 0.12 eV/Å is left on its top image, or if an atom jumps over 2.2 Å between images. In a larger cell BFGS relaxes each form and saddle to 0.01 eV/Å or for 110 steps, with a saddle kept from moving along its unstable mode, or along its band if none is found. It counts as lost there if its fastest atom's distance to one of its 4 nearest neighbours changes by over 0.3 Å. Any band still running 120 minutes into the search is stopped, and so is any relaxation at 180 minutes.", "Fixed settings of the denser bands in PET-MAD: up to 12 hops that still have no saddle, and may decide the easiest path or the barrier that was asked for, get such bands from two starts, and keep the lower. Those have 7 to 35 images between their ends, whatever number the run has set, and springs of 5 eV/Å². FIRE moves them whole for up to 250 steps, and only then do their top images climb, by BFGS. They are given up 220 minutes into the search, and in this potential the search's other two limits on time are 180 minutes longer than usual.", "Fixed settings of DFT's correction of a hop: it takes up to 10 quasi-Newton steps, which start from the potential's force constants and move no atom over 0.2 Å. They end once the next is predicted to change the energy by under 0.02 eV, or 0.06 after the last that is allowed, and that change is added. A saddle whose first forces reach 0.15 eV/Å (rms) is also tested by a step off it, if any step is left.", "The remaining notes are on the crystal's structure and ground state.", "A measured crystal that otherwise matches it is reported with a distortion to a lower symmetry, which the calculated one lacks.", "The gap in r²SCAN is typically 20 to 30% too narrow, by our tests."], "caution": "Some of these results are doubtful; see the notes after them.", "values": {"barrier_in_all_three_directions_eV": 3.63, "hops_calculated_in_DFT": [{"between": "two Ca sites", "length_Å": 3.95, "saddle_above_the_lowest_form_eV": 3.26}, {"between": "two Ca sites", "length_Å": 4.57, "direction": "in the bc plane", "saddle_above_the_lowest_form_eV": 3.63}], "neighbours_of_the_moving_ion": {"at_the_limiting_saddle": "4 O at 2.08 to 2.43 Å, 1 more O at 2.52 Å and 2 Ge at 2.55 to 2.88 Å", "nearest_other_atom_there": "O at 3.01 Å", "nearest_O_there_had_they_not_moved": "1.47 to 2.54 Å", "nearest_O_when_it_is_on_its_lattice_site": "7 at 2.29 to 2.50 Å"}, "size_correction_in_the_barrier_eV": -0.09, "by_the_learned_potential_alone": {"barrier_in_all_three_directions_eV": 3.63, "energies_along_the_limiting_hop_without_size_correction_eV": [0.0, 0.31, 1.19, 2.23, 3.27, 3.72, 3.42, 2.49, 1.31, 0.35, 0.01], "limiting_hop_bows_by_Å": 0.5}}, "structure": {"cell": {"a": 6.558, "b": 8.786, "c": 6.887, "beta": 113.21}, "sites": [["Ca", "4e", 0, 0.3291, 0.25], ["Ge", "4a", 0, 0, 0], ["Ge", "4e", 0, 0.685, 0.25], ["O", "4e", 0, 0.0689, 0.25], ["O", "8f", 0.1055, 0.202, 0.6017], ["O", "8f", 0.1934, 0.44, 0.9267]], "relaxed_in": "r²SCAN", "starting_structure": "a calculated one from the Materials Project"}, "ground_state": {"method": "r²SCAN", "program": "dft", "energy_above_hull_meV_per_atom": 0, "magnetic_order": "none"}, "notes_on_the_results": {"notes": ["On the potential's vacancy and saddle, r²SCAN found forces of 0.13 eV/Å (rms). Relaxing them in r²SCAN moved atoms by up to 0.07 Å. That took 1 step for the vacancy and 1 step for the saddle.", "The easiest path, which crosses the crystal along [101], takes 3.26 eV, by a calculation that rests partly on structures which only the potential relaxed.", "The potential's own barrier is rough, as any over 3 eV is, since a potential learns few cells that are so squeezed.", "In the supercell the potential has 3.52 eV for the saddle that limits its own easiest path, and on the same structures, with no atom moved, a second potential, PET-OMat, has 3.49 eV."]}, "run_times": {"this_property": ["The learned potential PET-MAD, relaxations and nudged elastic bands for a vacancy's hops, then single points of the smaller cell in PET-OMat (79 atoms, at least 2 paths, minima and saddles relaxed again with 319 atoms): 3.7 min on 16 vCPUs (Intel Xeon).", "The learned potential PET-MAD, finite-difference Hessian to precondition DFT's steps, 3 runs (79 atoms): 88 s to 1.8 min each on 4 vCPUs (AMD EPYC), summing to 5.1 min.", "r²SCAN single point, 6 runs (79 atoms, 1 k-point, charged cell): 20 to 38 s each on 4 vCPUs (Intel Xeon), summing to 3.4 min.", "Together these used 93 vCPU-minutes."]}}